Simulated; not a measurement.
{"material": "amorphous BaTiO₃", "nominal_atomic_percent": {"Ba": 20.0, "O": 60.0, "Ti": 20.0}, "how_its_cells_were_made": "The learned potential PET-MAD-S 1.6 cooled 6 melts of about 100 atoms (starting temperature 3800 to 4300 K) at 83 to 94 K/ps, with its pressure corrected to DFT's, to 45% of their starting temperature, and then to 300 K in a few ps. VASP, in r²SCAN+rVV10 without spin, then relaxed each glass's atoms and volume at 0 K. Springs kept the hot anions from pairing. So fast a quench leaves more disorder than a real glass has, and the composition may really crystallise or unmix.", "cell": "Number 3 of 6. One cell's values scatter about the glass's.", "atoms_in_the_cell": {"Ba": 20, "O": 60, "Ti": 20}, "structure": {"method": "A learned potential's quench, last relaxed in r²SCAN+rVV10 by our DFT code.", "cubic_cell_side_angstrom": 11.861, "positions_angstrom": {"Ba": [[9.47, 0.36, 6.81], [7.64, 8.33, 1.01], [9.13, 7.09, 7.48], [6.53, 0.17, 0.38], [7.07, 5.35, 3.96], [10.29, 2.37, 2.65], [10.59, 2.75, 9.74], [1.12, 8.0, 11.42], [5.67, 6.83, 10.3], [1.82, 0.28, 5.32], [1.48, 7.13, 4.64], [6.26, 1.53, 3.75], [1.01, 5.4, 8.4], [5.82, 9.4, 5.05], [7.62, 10.01, 9.11], [1.67, 0.85, 0.3], [3.84, 3.67, 10.1], [3.47, 3.61, 5.42], [3.33, 9.51, 7.93], [0.09, 10.2, 3.02]], "O": [[10.33, 9.87, 7.77], [10.34, 6.89, 0.18], [7.94, 7.78, 5.21], [8.17, 2.77, 7.97], [0.86, 9.27, 8.59], [10.48, 4.21, 4.89], [4.45, 1.14, 5.63], [2.94, 9.06, 1.22], [1.58, 2.39, 6.9], [11.12, 11.81, 1.12], [3.63, 7.31, 6.08], [8.34, 7.56, 9.99], [5.32, 11.1, 2.81], [8.25, 0.59, 2.41], [5.89, 2.53, 11.06], [2.65, 3.5, 1.01], [5.59, 2.42, 8.07], [8.11, 4.96, 6.51], [1.29, 4.83, 5.79], [9.02, 9.51, 2.96], [3.38, 8.66, 10.28], [7.44, 3.4, 1.82], [3.25, 6.13, 2.39], [5.67, 11.03, 7.36], [1.37, 11.65, 9.86], [3.96, 11.21, 0.44], [5.94, 9.73, 10.92], [10.4, 0.01, 4.29], [5.09, 7.98, 0.71], [1.56, 2.51, 9.67], [2.3, 11.66, 2.78], [5.81, 7.71, 7.81], [8.58, 10.45, 11.79], [7.7, 11.29, 4.99], [11.78, 7.2, 7.09], [6.55, 4.68, 9.1], [3.26, 0.42, 8.01], [8.33, 2.47, 5.08], [5.2, 4.78, 0.44], [10.31, 0.12, 9.95], [7.79, 5.58, 11.79], [0.09, 7.76, 2.28], [11.77, 2.88, 0.26], [10.75, 2.82, 7.0], [7.33, 0.58, 9.66], [0.69, 2.38, 4.28], [5.49, 4.89, 6.34], [0.14, 0.23, 7.73], [3.69, 5.8, 8.56], [4.76, 3.78, 3.17], [11.8, 4.97, 2.04], [9.31, 6.64, 2.98], [8.32, 3.01, 10.9], [10.71, 8.54, 5.12], [1.24, 5.35, 11.12], [10.13, 5.41, 9.44], [3.64, 9.06, 3.56], [5.81, 7.42, 3.13], [1.25, 9.62, 5.84], [11.31, 9.81, 10.88]], "Ti": [[10.82, 6.49, 1.9], [9.27, 3.55, 6.1], [0.23, 3.37, 5.66], [10.22, 11.1, 11.57], [0.95, 4.25, 0.62], [4.26, 9.45, 11.61], [6.75, 4.02, 7.52], [11.78, 8.98, 6.93], [4.92, 0.77, 7.31], [11.77, 10.77, 9.2], [1.59, 1.21, 8.43], [7.03, 3.86, 0.2], [7.14, 2.28, 9.62], [9.2, 6.2, 10.73], [4.7, 6.44, 7.18], [4.0, 4.54, 1.78], [4.23, 7.74, 2.35], [3.66, 10.6, 2.31], [9.3, 8.12, 4.16], [8.83, 11.29, 3.62]]}}, "density": {"method": "The volume that VASP's r²SCAN+rVV10 gave after the learned potential's quench.", "known_error": "It was 4% from the measured density (root mean square) in 45 oxide glasses and dense films.", "g_per_cm3": 4.64}, "thermal_conductivity": {"method": "Calculated by the harmonic theory of Allen and Feldman, in r²SCAN+rVV10 without spin, by our plane-wave PAW DFT code. That relaxed the cell's atoms again at its volume, to 0.003 eV/Å, and found its force constants by perturbation theory, at 500 eV and Γ. They were interpolated to 4×4×4 wavevectors, with the long-ranged forces of the Born charges. A mode's diffusivity sums its couplings to the others by the heat flux, and we gave that sum's delta function a Gaussian's standard deviation of 0.89 meV, which is four spacings of the lower half of the modes. The modes have Bose–Einstein statistics, and the structure is frozen at every temperature. Anharmonicity, the long free paths of sound waves, any electrons' heat and a film's interfaces are left out.", "known_error": "It usually reads low, and it failed its check on films. For about 55 bulk oxide glasses at room temperature, it gave a median 0.8 of the measured value, and 0.65 to 1.1 for eight in ten. About a quarter of those were measured as diffusivities, which we multiplied by our own heat capacities. For 19 oxide and nitride films the median was 0.8 too, but that range was 0.5 to 1.6, and it predicted the changes between one laboratory's films no better than assuming none. In–Zn and In–Ga–Zn oxides read 0.45 to 0.75, and no oxide of Hf or Zr could be checked. Other temperatures are nearly unchecked, and the cold values can be much lower still, as Si₃N₄'s was at 100 K.", "at_300_k_w_per_m_k": 0.513, "along_x_y_and_z_at_300_k_w_per_m_k": [0.535, 0.526, 0.478], "by_temperature_w_per_m_k": {"100 K": 0.328, "150 K": 0.402, "200 K": 0.451, "250 K": 0.487, "300 K": 0.513, "400 K": 0.547, "500 K": 0.567, "600 K": 0.58}}, "dielectric_response": {"method": "Perturbation theory in r²SCAN+rVV10 by our DFT code, on a shifted 2×2×2 mesh, with the ions' part from the harmonic modes at Γ. One soft mode can dominate that part in a cell.", "known_error": "These weren't themselves checked against measurements. In 356 oxide cells both constants were a median 2% above those of a method in VASP, whose static constant erred by about 25% against measured oxides. That one was 1.6 to 1.8 times too high for five of nine films with much La or Zr, and only 0.4 to 0.6 of the four highest measured constants, those of Nb₂O₅, SrTa₂O₆, LaLuO₃ and a bismuth borate.", "electronic_dielectric_constant": 3.68, "static_dielectric_constant": 14.9, "mean_born_charges_e": {"Ba": 2.8, "O": -2.19, "Ti": 3.77}}, "run_times": ["r²SCAN+rVV10 relaxation, perturbation theory with a field and Allen–Feldman sums in our DFT code (100 atoms): 757 s on 16 vCPUs (AMD EPYC)."]}